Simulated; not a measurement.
{"formula": "YIn2", "space_group": "Imma", "property": "orbital make-up of the electronic states", "method": {"name": "r²SCAN, with Löwdin's projections of the states", "program": "our DFT code", "known_error": "In our tests on 61 crystals, our DFT code and VASP agreed within 0.05 eV on a centre and 1 point on a share nine times in ten, but another choice of orbitals often changes a share by 10 to 60% of itself, and typically moves a centre by 0.1 eV, or by 0.3 for an early metal's d and 0.7 for a metal's p."}, "notes": ["Our DFT code projects the states on free atoms' orbitals, made orthogonal by Löwdin's method, and our own script averages over energy, so counts and shares are approximate.", "A shell's centre is the mean energy of the middle 80% of its filled states, over all its element's atoms, and its marks are the means around their 10% and 90% points. Its count includes its share of the bonds, so a formally empty shell has one too.", "Energies are from the Fermi level, and states are counted down to −17 eV. A shell may have gaps between its marks, so its centre is a mean and needn't be a level. Weight in a distant band can pull a mark far out, and the centre too.", "Densities of states are of both spins, and are converged to about 5%, except beside narrow peaks and in dips. Those at the Fermi level are averaged over about 0.1 eV, so beside a steep edge they take in its tail.", "The rest of the states lies in shells that aren't named, such as most elements' outer s, or in no orbital, as between the atoms. Most metals' empty p shells aren't projected on, so their neighbours' counts and shares take in part of that weight.", "The d shell of Y is wide enough to take in part of the neighbours' states, so its weight in the filled states and at the Fermi level can be too high.", "These states are calculated without spin–orbit coupling, which would split In 5p."], "caution": "The crystal's structure or ground state is in some doubt; see the notes after the results.", "structure": {"cell": {"a": 4.624, "b": 7.341, "c": 9.06}, "sites": [["Y", "4e", 0, 0.25, 0.0606], ["In", "8h", 0, 0.0446, 0.6573]], "relaxed_in": "r²SCAN", "starting_structure": "a calculated one from the Alexandria database"}, "values": {"filled_shells": {"Y 4d": {"electrons_per_atom": 2.1, "centre_eV": -1.75, "lower_mark_eV": -5.9, "upper_mark_eV": -0.2}, "In 5s": {"electrons_per_atom": 1.0, "centre_eV": -6.1, "lower_mark_eV": -8.6, "upper_mark_eV": -2.3}, "In 5p": {"electrons_per_atom": 2.2, "centre_eV": -2.87, "lower_mark_eV": -6.9, "upper_mark_eV": -0.7}}, "states_at_the_fermi_level_per_eV_per_atom": 0.58, "mean_states_per_eV_per_atom_in_ranges_from_the_fermi_level": {"−1.5 to 0 eV": 0.55, "−0.3 to 0 eV": 0.56, "0 to 0.3 eV": 0.51, "0 to 1.5 eV": 0.45}, "shares_at_the_fermi_level_percent": {"Y 4d": 63, "In 5p": 29, "In 5s": 4, "the rest": 4}, "states_at_the_fermi_level_per_eV_per_atom_of_its_element": {"Y 4d": 1.1, "In 5s": 0.033, "In 5p": 0.25}}, "ground_state": {"method": "r²SCAN", "program": "our DFT code", "energy_above_hull_meV_per_atom": 30, "magnetic_order": "none"}, "notes_on_the_results": {"notes": ["Within 1.5 eV of the Fermi level the density of states, per eV and atom and averaged over about 0.1 eV, is highest (0.74) at +1.45 eV. Within 1.5 eV of the Fermi level it is lowest (0.27) at +0.80 eV.", "The remaining notes are on the crystal's structure and ground state.", "Another structure of this formula, one built by analogy with a form of LuIn₂, in space group Cmmm, lies 13 meV per atom below the crystal."]}, "run_times": {"this_property": ["Our DFT code, r²SCAN single point with density of states (6 atoms, 9×9×9 k-mesh, 17×17×17 k-mesh for the density of states): 21 s on 16 vCPUs (AMD EPYC)."]}}